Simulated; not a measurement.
{"formula": "Ca4Pd2Ag", "space_group": "Cm", "property": "orbital make-up of the electronic states", "method": {"name": "r²SCAN, with Löwdin's projections of the states", "program": "our DFT code", "known_error": "In our tests on 61 crystals, our DFT code and VASP agreed within 0.05 eV on a centre and 1 point on a share nine times in ten, but another choice of orbitals often changes a share by 10 to 60% of itself, and typically moves a centre by 0.1 eV, or by 0.3 for an early metal's d and 0.7 for a metal's p."}, "notes": ["Our DFT code projects the states on free atoms' orbitals, made orthogonal by Löwdin's method, and our own script averages over energy, so counts and shares are approximate.", "A shell's centre is the mean energy of the middle 80% of its filled states, over all its element's atoms, and its marks are the means around their 10% and 90% points. Its count includes its share of the bonds, so a formally empty shell has one too.", "Energies are from the Fermi level, and states are counted down to −12 eV. A shell may have gaps between its marks, so its centre is a mean and needn't be a level. Weight in a distant band can pull a mark far out, and the centre too.", "Densities of states are of both spins, and are converged to about 5%, except beside narrow peaks and in dips. Those at the Fermi level are averaged over about 0.1 eV, so beside a steep edge they take in its tail.", "The empty d shell of Ca is projected on for the shares, and not for the counts.", "The d shell of Ca is wide enough to take in part of the neighbours' states, so its weight at the Fermi level can be too high."], "caution": "Some of these results are doubtful; see the notes after them.", "structure": {"cell": {"a": 11.646, "b": 8.964, "c": 7.807, "beta": 109.57}, "sites": [["Ca", "2a", 0, 0, 0], ["Ca", "2a", 0.0049, 0, 0.5103], ["Ca", "2a", 0.4886, 0, 0.9906], ["Ca", "2a", 0.4943, 0, 0.5097], ["Ca", "4b", 0.2633, 0.2358, 0.1401], ["Ca", "4b", 0.2769, 0.2399, 0.6434], ["Pd", "2a", 0.2167, 0, 0.3645], ["Pd", "2a", 0.2132, 0, 0.863], ["Pd", "4b", 0.0566, 0.2511, 0.7831], ["Ag", "2a", 0.7125, 0, 0.3578], ["Ag", "2a", 0.7136, 0, 0.8677]], "relaxed_in": "r²SCAN", "starting_structure": "a calculated one from the Alexandria database"}, "values": {"filled_shells": {"Pd 4d": {"electrons_per_atom": 9.7, "centre_eV": -2.89, "lower_mark_eV": -3.6, "upper_mark_eV": -2.2}, "Ag 4d": {"electrons_per_atom": 9.9, "centre_eV": -5.2, "lower_mark_eV": -5.3, "upper_mark_eV": -4.9}}, "states_at_the_fermi_level_per_eV_per_atom": 0.38, "mean_states_per_eV_per_atom_in_ranges_from_the_fermi_level": {"−1.5 to 0 eV": 0.39, "−0.3 to 0 eV": 0.33, "0 to 0.3 eV": 0.5, "0 to 1.5 eV": 0.66}, "shares_at_the_fermi_level_percent": {"Ca 3d": 46, "Pd 4d": 4, "Ag 4d": 1, "the rest": 49}, "states_at_the_fermi_level_per_eV_per_atom_of_its_element": {"Ca 3d": 0.3, "Pd 4d": 0.059, "Ag 4d": 0.017}}, "ground_state": {"method": "r²SCAN", "program": "our DFT code", "energy_above_hull_meV_per_atom": 43, "magnetic_order": "none"}, "notes_on_the_results": {"notes": ["Within 1.5 eV of the Fermi level the density of states, per eV and atom and averaged over about 0.1 eV, is highest (1.04) at the upper end of that range. Within 1.5 eV of the Fermi level it is lowest (0.32) at −0.15 eV.", "The rest of the states lies in shells that aren't named, such as most elements' outer s, or in no orbital, as between the atoms. At the Fermi level it is so large that the named shells are a poor description. Most metals' empty p shells aren't projected on, so their neighbours' counts and shares take in part of that weight."]}, "run_times": {"this_property": ["Our DFT code, r²SCAN single point with density of states, 2 runs (14 atoms, 5×5×5 k-mesh, 900-point k-mesh for the density of states): 1.9 to 4.2 min each on 16 vCPUs.", "Of these, the runs added for the analysis of the shells (methods run: r²SCAN) used 67 vCPU-minutes.", "Of these, the runs added for the analysis of the Fermi level (methods run: r²SCAN) used 30 vCPU-minutes.", "A calculation may also rest on runs that weren't added for it."]}}